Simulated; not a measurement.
{"formula": "HfTeS", "space_group": "P3m1", "property": "Bader charges", "method": {"name": "r²SCAN+rVV10, with Bader's analysis of the density", "program": "our DFT code", "known_error": "In our tests on over 100 crystals, our DFT code's and VASP's mean charges of an element differed by 0.01 e in the median, and by about 0.3 e at most, in perchlorates, where our DFT code's match a calculation with all the electrons."}, "notes": ["A Bader charge is not an oxidation state: in a salt it's usually smaller, and in an alloy it also counts how the atoms share the space.", "Our own script averages the atoms' charges, and gives any maximum of the density on a bond between two like atoms of a non-metal or metalloid to those atoms.", "Electrons between the atoms, as in an electride, count as an atom's unless the density has a maximum there.", "The values leave out spin–orbit coupling."], "caution": "The crystal's structure or ground state is in some doubt; see the notes after the results.", "values": {"mean_charges_e": {"Hf": 2.01, "Te": -0.83, "S": -1.18}, "mean_basin_volumes_Å3": {"Hf": 13.5, "Te": 37.1, "S": 29.1}}, "structure": {"cell": {"a": 3.799, "c": 6.372}, "sites": [["Hf", "1a", 0, 0, 0], ["Te", "1b", "1/3", "2/3", 0.2933], ["S", "1c", "2/3", "1/3", 0.7976]], "relaxed_in": "r²SCAN+rVV10", "starting_structure": "a calculated one from the Materials Project"}, "ground_state": {"method": "r²SCAN+rVV10", "program": "our DFT code", "energy_above_hull_meV_per_atom": 20, "magnetic_order": "none"}, "notes_on_the_results": {"notes": ["The remaining notes are on the crystal's structure and ground state.", "The ground state's bands, in r²SCAN+rVV10, touch or overlap only slightly, and that functional can close a real gap.", "Spin–orbit coupling takes the ground state's density of states at the Fermi level from 0.04 to 0.10 per eV per atom."]}, "run_times": {"this_property": ["Our DFT code, r²SCAN+rVV10 single point with Bader charges (3 atoms, 3,300 k-points): 19 s on 4 vCPUs (AMD EPYC)."]}}